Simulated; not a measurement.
{"material": "amorphous Ta₆₀Pb₂₇Bi₁₃ oxide", "family": "optical oxide films and glasses", "design": {"base": "Ta", "second": "Bi", "second_percent": 13, "third": "Pb", "third_percent": 27, "fourth": null, "fourth_percent": 0}, "nominal_atomic_percent": {"Bi": 4.38, "O": 66.27, "Pb": 9.11, "Ta": 20.24}, "method": "The learned potential PET-MAD-S 1.6 cooled 6 melts of about 99 atoms (starting temperature 4300 to 4500 K) at 95 to 99 K/ps, with its pressure corrected to DFT's, to 45% of their starting temperature, and then to 300 K in a few ps. r²SCAN+rVV10 then relaxed each glass's atoms and volume at 0 K. Springs kept the hot anions from pairing. So fast a quench leaves more disorder than a real glass has, and the composition may really crystallise or unmix. VASP then calculated the cells in r²SCAN+rVV10 at one k-point, without spin. A cell counts as relaxed if no force is over 0.15 eV/Å. A learned potential proposes how the ions follow a strain or a field, and directions in which it slides are pinned. That can leave one cell's modulus a fifth too high. The moduli are Voigt's averages, an upper bound. Neighbours are counted within 1.32 times the cation's usual distance to its three nearest anions, and their means are over the cations. The mean bond length averages each kind of bond's median. The formation energy is from the elements' crystals and molecules, whose runs had their own cutoff and k-meshes, with no correction. The electrons' responses are plain r²SCAN's. The spectrum is of independent electrons on a finer mesh, with the empty bands raised by HSE06's shift. Tauc's line is fitted where α is 30,000 to 200,000 per cm, and no gap is given where it ends well below the cells' lowest transitions. The index is at 633 nm, from ε∞ in a finite field, with that spectrum's dispersion.", "check_against_measurements": {"summary": "Against measurements on dense films and bulk glasses of oxides and oxynitrides, this method's mean error, and its root-mean-square error in a change, were: density 1% low and 5% (45 cases); Young's modulus 18% low and 21% (29 cases); index 1% high and 3% (34 cases); dielectric constant κ 3% low and 37% (76 cases); Tauc gap 13% low and 23% (31 cases, and 1 with no value). Over amorphous materials of all sorts, they were 1% high and 2% for 50 bond lengths, and 1% high and 13% for 53 coordination numbers. No formation energy or thermal conductivity was compared.", "properties": {"density": {"bar": "met", "least_change_taken_as_resolved": "12%"}, "Young's modulus": {"bar": "missed, with an error in a change of 21% (23% among films), against a bar of 11% and 64% for predicting no change", "least_change_taken_as_resolved": "26%"}, "refractive index": {"bar": "missed, with an error in a change of 4.1% among films, against a bar of 3.5% and 19% for predicting no change", "least_change_taken_as_resolved": "7%"}, "dielectric constant κ": {"bar": "missed, with an error in a change of 37% (45% among films), against a bar of 15% and 90% for predicting no change", "least_change_taken_as_resolved": "57%"}, "Tauc gap": {"bar": "missed, with an error in a change of 23%, against a bar of 9% and 39% for predicting no change", "least_change_taken_as_resolved": "26%"}, "mean bond length": {"bar": "missed, with an error in a change of 2.7% among films, against a bar of 2% and 22% for predicting no change", "least_change_taken_as_resolved": "4%"}, "mean coordination number": {"bar": "missed, with an error in a change of 13% (15% among films), against a bar of 10% and 69% for predicting no change", "least_change_taken_as_resolved": "17%"}}}, "density_g_per_cm3": {"mean": 8.094, "standard_error": 0.096, "cells": 6}, "youngs_modulus_gpa": {"mean": 64.074, "standard_error": 4.81, "cells": 6}, "refractive_index": {"mean": 2.185, "standard_error": 0.018, "cells": 4}, "static_dielectric_constant": {"mean": 21.018, "standard_error": 1.449, "cells": 4}, "tauc_gap_ev": {"mean": 4.032, "standard_error": 0.169, "cells": 4}, "mean_coordination": {"mean": 5.78, "standard_error": 0.094, "cells": 6}, "mean_bond_length_angstrom": {"mean": 2.176, "standard_error": 0.011, "cells": 6}, "formation_energy_ev_per_atom": {"mean": -2.56, "standard_error": 0.008, "cells": 6}, "reuss_lower_bound_on_youngs_modulus_gpa": 56.372, "neighbours": {"Bi": {"O": {"number": 5.808, "median_distance_angstrom": 2.331}}, "O": {"Bi": {"number": 0.384, "median_distance_angstrom": 2.331}, "Pb": {"number": 0.837, "median_distance_angstrom": 2.541}, "Ta": {"number": 1.72, "median_distance_angstrom": 1.965}}, "Pb": {"O": {"number": 6.093, "median_distance_angstrom": 2.541}}, "Ta": {"O": {"number": 5.633, "median_distance_angstrom": 1.965}}}, "spectrum": {"note": "Near and below the gap it includes the defect states that so fast a quench leaves.", "photon_energy_ev": [3.0, 3.5, 4.0, 4.5, 5.0, 5.5, 6.0, 6.5, 7.0], "epsilon_2": [0.0, 0.0, 0.031, 0.401, 1.498, 3.29, 5.273, 6.334, 6.556]}, "notes_on_the_results": {"remarks": ["HSE06's highest filled and lowest empty levels at Γ, which may be a defect's, lie 4.46, 4.00, 4.03, 4.44 eV apart in the cells. It puts the six levels on each side of the gap 0.82 eV further apart, on average, than r²SCAN does.", "Tauc's line is fitted to the cells' mean r²SCAN spectrum of independent electrons, raised by that much, where α is 30,000 to 200,000 cm⁻¹. α first reaches 10,000 cm⁻¹ at 4.15 eV and 100,000 cm⁻¹ at 4.85 eV.", "The cells' own indices are 2.145, 2.206, 2.222, 2.166, and those cells' mean density is 7.985 g/cm³."]}, "run_times": ["melt and quench on the learned potential PET-MAD-S 1.6 (with VASP's single points, to correct its pressure), 6 runs (97 to 104 atoms): 4,137 to 7,930 s each on 4 vCPUs (AMD EPYC, Intel Xeon).", "r²SCAN+rVV10 relaxation in VASP, 6 runs (97 to 104 atoms): 530 to 2,831 s each on 16 vCPUs (AMD EPYC, Intel Xeon).", "r²SCAN response to a field in VASP, 4 runs (97 to 98 atoms): 1,590 to 2,750 s each on 16 vCPUs (AMD EPYC, Intel Xeon).", "r²SCAN response to a field in VASP (again, by damped steps, as the Born charges had missed their sum rule), 4 runs (97 to 98 atoms): 3,882 to 8,935 s each on 16 vCPUs (AMD EPYC).", "r²SCAN+rVV10 force constants in VASP, 4 runs (97 to 98 atoms): 856 to 1,604 s each on 16 vCPUs (AMD EPYC, Intel Xeon).", "r²SCAN+rVV10 elastic constants in VASP, 6 runs (97 to 104 atoms): 1,126 to 1,821 s each on 16 vCPUs (AMD EPYC).", "HSE06 levels in VASP, 4 runs (97 to 98 atoms): 338 to 464 s each on 16 vCPUs (AMD EPYC).", "r²SCAN optical spectrum in VASP, 4 runs (97 to 98 atoms): 1,024 to 1,396 s each on 16 vCPUs (AMD EPYC)."]}